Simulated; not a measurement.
{"material": "amorphous Ga₀.₆Nb₀.₄O₁.₉ on GaN", "family": "amorphous insulators on GaN and silicon carbide", "design": {"channel": "GaN", "host": "Ga", "guest": "Nb", "share": 0.4, "nitrogen": 0}, "what": "one periodic stack of amorphous Ga₀.₆Nb₀.₄O₁.₉ and GaN(0001), with two interfaces", "formula": "Ga144Nb16H18N120O85", "method": "Quenched from the melt with the learned potential PET-MAD, and partly relaxed in r²SCAN with the channel's inner planes held. The barriers use this stack's line-up, HSE06 edges for the channel, and dielectric-dependent PBE0 edges for the vibrating glass. The channel is two mirrored halves, whose backs are capped with hydrogen and face each other across a gap.", "check_against_measurements": {"summary": "Barriers for holes were compared with 18 photoemission values from three groups, mostly of simple oxides on GaN. A change of insulator within one group's values was 0.63 eV off, against 1.03 eV for predicting no change, but among the metal oxides alone it was hardly better than predicting no change. Barriers for electrons failed the same check (1.6 eV off, no better than no change), and oxynitrides, the interface's own dipole and the other properties are unchecked.", "properties": {"barrier for holes": {"bar": "missed, with an error in a change of 0.63 eV, where 0.5 was allowed and predicting no change gives 1.03", "least_change_taken_as_resolved": "0.65 eV"}}, "failed": {"barrier for electrons": "an error in a change of 1.63 eV, against a bar of 0.50 and 1.60 for predicting no change"}}, "known_limit": "Against 12 measured cases on GaN and SiC, ten of this method's conduction edges were within about 0.8 eV, as often high as low. MgO's was about 3 eV too low, and that of an oxide of Al and Ti 1.5 eV too high. So a change in the barrier for electrons between insulators was no better than predicting none.", "caveats": ["By our own rule, a cell is partly crystallised if its cations' strongest Bragg peak is over half a perfect crystal's. Glassy ones have 0.15 to 0.4 of it, and some lie between.", "The hybrid's gaps of these glasses can miss those of real films by about 2 eV either way. Silica's is 9.9 eV against a measured 8.9 (Afanas'ev and Stesmans, 2000), and MgO's barriers on GaN are 2.3 eV for holes and 0.1 for electrons, against a measured 1.2 and 2.8 (Supardan and colleagues, 2019)."], "against_photoemission": "This very pair wasn't compared. In the check's Ga₂O₃ on GaN, the insulator's conduction edge over the channel's valence edge is 0.38 eV below one group's measured value, and the barrier for holes is within 0.1 eV of one group's measured value. This design may miss by another amount.", "quench_ps": 14.1, "partly_crystallised": false, "strongest_bragg_peak_of_the_cations": 0.223, "barriers_ev": {"electrons": 1.644, "holes": 0.876}, "r2scan_gap_at_one_k_point_ev": 2.326, "largest_force_left_ev_angstrom": 0.225, "structure_from_learned_potential": {"lattice_angstrom": [[9.567, 5.524, 0.0], [-9.567, 5.524, 0.0], [0.0, 0.0, 48.666]], "sites_fractional": [["Ga", 0.9974, 0.4998, 0.5764], ["Ga", 0.1661, 0.8343, 0.5754], ["Ga", 0.9985, 0.9999, 0.5773], ["Ga", 0.1655, 0.3392, 0.5771], ["Ga", 0.3314, 0.6734, 0.578], ["Ga", 0.3323, 0.1688, 0.5741], ["Ga", 0.4986, 0.5044, 0.5762], ["Ga", 0.6675, 0.8323, 0.5763], ["Ga", 0.4974, 0.0, 0.5763], ["Ga", 0.6681, 0.336, 0.5746], ["Ga", 0.8333, 0.6657, 0.5749], ["Ga", 0.8352, 0.165, 0.577], ["N", 0.1646, 0.6661, 0.5635], ["N", 0.3334, 0.0015, 0.5619], ["N", 0.1638, 0.1703, 0.5641], ["N", 0.3321, 0.5055, 0.5639], ["N", 0.5007, 0.8345, 0.5643], ["N", 0.4994, 0.338, 0.563], ["N", 0.6661, 0.667, 0.5627], ["N", 0.8331, 0.9991, 0.5634], ["N", 0.6678, 0.165, 0.5639], ["N", 0.8341, 0.5004, 0.5619], ["N", 0.999, 0.8349, 0.5631], ["N", 0.9976, 0.3329, 0.5634], ["Ga", 0.1665, 0.6662, 0.5233], ["Ga", 0.3335, 1.0, 0.5225], ["Ga", 0.1656, 0.1672, 0.5235], ["Ga", 0.333, 0.5008, 0.5236], ["Ga", 0.4999, 0.8332, 0.5236], ["Ga", 0.5, 0.3344, 0.5229], ["Ga", 0.6665, 0.6666, 0.5229], ["Ga", 0.8335, 1.0, 0.5233], ["Ga", 0.6671, 0.1659, 0.5234], ["Ga", 0.8339, 0.5002, 0.5225], ["Ga", 0.0, 0.8339, 0.5231], ["Ga", 0.9996, 0.3332, 0.5234], ["N", 0.0, 0.5, 0.51], ["N", 0.1667, 0.8333, 0.51], ["N", 0.0, 0.0, 0.51], ["N", 0.1667, 0.3333, 0.51], ["N", 0.3333, 0.6667, 0.51], ["N", 0.3333, 0.1667, 0.51], ["N", 0.5, 0.5, 0.51], ["N", 0.6667, 0.8333, 0.51], ["N", 0.5, 0.0, 0.51], ["N", 0.6667, 0.3333, 0.51], ["N", 0.8333, 0.6667, 0.51], ["N", 0.8333, 0.1667, 0.51], ["Ga", 0.0, 0.5, 0.4698], ["Ga", 0.1667, 0.8333, 0.4698], ["Ga", 0.0, 0.0, 0.4698], ["Ga", 0.1667, 0.3333, 0.4698], ["Ga", 0.3333, 0.6667, 0.4698], ["Ga", 0.3333, 0.1667, 0.4698], ["Ga", 0.5, 0.5, 0.4698], ["Ga", 0.6667, 0.8333, 0.4698], ["Ga", 0.5, 0.0, 0.4698], ["Ga", 0.6667, 0.3333, 0.4698], ["Ga", 0.8333, 0.6667, 0.4698], ["Ga", 0.8333, 0.1667, 0.4698], ["N", 0.1667, 0.6667, 0.4566], ["N", 0.3333, 1.0, 0.4566], ["N", 0.1667, 0.1667, 0.4566], ["N", 0.3333, 0.5, 0.4566], ["N", 0.5, 0.8333, 0.4566], ["N", 0.5, 0.3333, 0.4566], ["N", 0.6667, 0.6667, 0.4566], ["N", 0.8333, 1.0, 0.4566], ["N", 0.6667, 0.1667, 0.4566], ["N", 0.8333, 0.5, 0.4566], ["N", 0.0, 0.8333, 0.4566], ["N", 1.0, 0.3333, 0.4566], ["Ga", 0.1667, 0.6667, 0.4164], ["Ga", 0.3333, 1.0, 0.4164], ["Ga", 0.1667, 0.1667, 0.4164], ["Ga", 0.3333, 0.5, 0.4164], ["Ga", 0.5, 0.8333, 0.4164], ["Ga", 0.5, 0.3333, 0.4164], ["Ga", 0.6667, 0.6667, 0.4164], ["Ga", 0.8333, 1.0, 0.4164], ["Ga", 0.6667, 0.1667, 0.4164], ["Ga", 0.8333, 0.5, 0.4164], ["Ga", 0.0, 0.8333, 0.4164], ["Ga", 1.0, 0.3333, 0.4164], ["N", 0.0, 0.5, 0.4033], ["N", 0.1667, 0.8333, 0.4033], ["N", 0.0, 0.0, 0.4033], ["N", 0.1667, 0.3333, 0.4033], ["N", 0.3333, 0.6667, 0.4033], ["N", 0.3333, 0.1667, 0.4033], ["N", 0.5, 0.5, 0.4033], ["N", 0.6667, 0.8333, 0.4033], ["N", 0.5, 0.0, 0.4033], ["N", 0.6667, 0.3333, 0.4033], ["N", 0.8333, 0.6667, 0.4033], ["N", 0.8333, 0.1667, 0.4033], ["Ga", 0.0, 0.5, 0.3631], ["Ga", 0.1667, 0.8333, 0.3631], ["Ga", 0.0, 0.0, 0.3631], ["Ga", 0.1667, 0.3333, 0.3631], ["Ga", 0.3333, 0.6667, 0.3631], ["Ga", 0.3333, 0.1667, 0.3631], ["Ga", 0.5, 0.5, 0.3631], ["Ga", 0.6667, 0.8333, 0.3631], ["Ga", 0.5, 0.0, 0.3631], ["Ga", 0.6667, 0.3333, 0.3631], ["Ga", 0.8333, 0.6667, 0.3631], ["Ga", 0.8333, 0.1667, 0.3631], ["N", 0.1667, 0.6667, 0.3499], ["N", 0.3333, 1.0, 0.3499], ["N", 0.1667, 0.1667, 0.3499], ["N", 0.3333, 0.5, 0.3499], ["N", 0.5, 0.8333, 0.3499], ["N", 0.5, 0.3333, 0.3499], ["N", 0.6667, 0.6667, 0.3499], ["N", 0.8333, 1.0, 0.3499], ["N", 0.6667, 0.1667, 0.3499], ["N", 0.8333, 0.5, 0.3499], ["N", 0.0, 0.8333, 0.3499], ["N", 1.0, 0.3333, 0.3499], ["H", 0.3333, 1.0, 0.3289], ["H", 0.1667, 0.1667, 0.3289], ["H", 0.3333, 0.5, 0.3289], ["H", 0.5, 0.8333, 0.3289], ["H", 0.6667, 0.6667, 0.3289], ["H", 0.6667, 0.1667, 0.3289], ["H", 0.8333, 0.5, 0.3289], ["H", 0.0, 0.8333, 0.3289], ["H", 1.0, 0.3333, 0.3289], ["Ga", 0.0021, 0.5013, 0.0009], ["Ga", 0.1672, 0.8324, 0.9992], ["Ga", 0.0012, 0.0033, 0.0008], ["Ga", 0.1675, 0.3325, 0.0009], ["Ga", 0.3321, 0.6668, 0.0009], ["Ga", 0.3316, 0.1671, 0.9999], ["Ga", 0.4998, 0.5035, 0.9988], ["Ga", 0.6692, 0.8325, 0.9988], ["Ga", 0.5014, 0.9996, 0.0001], ["Ga", 0.6694, 0.3389, 0.0019], ["Ga", 0.8412, 0.6711, 0.0003], ["Ga", 0.8328, 0.1674, 0.0015], ["N", 0.1668, 0.6677, 0.0139], ["N", 0.3344, 0.0001, 0.0122], ["N", 0.1671, 0.1671, 0.0144], ["N", 0.3346, 0.501, 0.0135], ["N", 0.5025, 0.8327, 0.0125], ["N", 0.4995, 0.3359, 0.0122], ["N", 0.6692, 0.6662, 0.0125], ["N", 0.8316, 0.0002, 0.0132], ["N", 0.6653, 0.1681, 0.0136], ["N", 0.8379, 0.5045, 0.0142], ["N", 0.0047, 0.8384, 0.0134], ["N", 0.0006, 0.3334, 0.0135], ["Ga", 0.1667, 0.667, 0.0535], ["Ga", 0.3331, 0.9997, 0.0528], ["Ga", 0.1667, 0.1666, 0.0537], ["Ga", 0.3339, 0.5001, 0.0533], ["Ga", 0.5008, 0.8331, 0.053], ["Ga", 0.4994, 0.334, 0.0529], ["Ga", 0.6669, 0.6665, 0.0528], ["Ga", 0.833, 0.9995, 0.0533], ["Ga", 0.6662, 0.1665, 0.0536], ["Ga", 0.8345, 0.5013, 0.0538], ["Ga", 0.001, 0.8341, 0.0533], ["Ga", 0.0005, 0.3336, 0.0536], ["N", 0.0, 0.5, 0.0665], ["N", 0.1667, 0.8333, 0.0665], ["N", 0.0, 0.0, 0.0665], ["N", 0.1667, 0.3333, 0.0665], ["N", 0.3333, 0.6667, 0.0665], ["N", 0.3333, 0.1667, 0.0665], ["N", 0.5, 0.5, 0.0665], ["N", 0.6667, 0.8333, 0.0665], ["N", 0.5, 0.0, 0.0665], ["N", 0.6667, 0.3333, 0.0665], ["N", 0.8333, 0.6667, 0.0665], ["N", 0.8333, 0.1667, 0.0665], ["Ga", 0.0, 0.5, 0.1067], ["Ga", 0.1667, 0.8333, 0.1067], ["Ga", 0.0, 0.0, 0.1067], ["Ga", 0.1667, 0.3333, 0.1067], ["Ga", 0.3333, 0.6667, 0.1067], ["Ga", 0.3333, 0.1667, 0.1067], ["Ga", 0.5, 0.5, 0.1067], ["Ga", 0.6667, 0.8333, 0.1067], ["Ga", 0.5, 0.0, 0.1067], ["Ga", 0.6667, 0.3333, 0.1067], ["Ga", 0.8333, 0.6667, 0.1067], ["Ga", 0.8333, 0.1667, 0.1067], ["N", 0.1667, 0.6667, 0.1199], ["N", 0.3333, 1.0, 0.1199], ["N", 0.1667, 0.1667, 0.1199], ["N", 0.3333, 0.5, 0.1199], ["N", 0.5, 0.8333, 0.1199], ["N", 0.5, 0.3333, 0.1199], ["N", 0.6667, 0.6667, 0.1199], ["N", 0.8333, 1.0, 0.1199], ["N", 0.6667, 0.1667, 0.1199], ["N", 0.8333, 0.5, 0.1199], ["N", 0.0, 0.8333, 0.1199], ["N", 1.0, 0.3333, 0.1199], ["Ga", 0.1667, 0.6667, 0.1601], ["Ga", 0.3333, 1.0, 0.1601], ["Ga", 0.1667, 0.1667, 0.1601], ["Ga", 0.3333, 0.5, 0.1601], ["Ga", 0.5, 0.8333, 0.1601], ["Ga", 0.5, 0.3333, 0.1601], ["Ga", 0.6667, 0.6667, 0.1601], ["Ga", 0.8333, 1.0, 0.1601], ["Ga", 0.6667, 0.1667, 0.1601], ["Ga", 0.8333, 0.5, 0.1601], ["Ga", 0.0, 0.8333, 0.1601], ["Ga", 1.0, 0.3333, 0.1601], ["N", 0.0, 0.5, 0.1733], ["N", 0.1667, 0.8333, 0.1733], ["N", 0.0, 0.0, 0.1733], ["N", 0.1667, 0.3333, 0.1733], ["N", 0.3333, 0.6667, 0.1733], ["N", 0.3333, 0.1667, 0.1733], ["N", 0.5, 0.5, 0.1733], ["N", 0.6667, 0.8333, 0.1733], ["N", 0.5, 0.0, 0.1733], ["N", 0.6667, 0.3333, 0.1733], ["N", 0.8333, 0.6667, 0.1733], ["N", 0.8333, 0.1667, 0.1733], ["Ga", 0.0, 0.5, 0.2135], ["Ga", 0.1667, 0.8333, 0.2135], ["Ga", 0.0, 0.0, 0.2135], ["Ga", 0.1667, 0.3333, 0.2135], ["Ga", 0.3333, 0.6667, 0.2135], ["Ga", 0.3333, 0.1667, 0.2135], ["Ga", 0.5, 0.5, 0.2135], ["Ga", 0.6667, 0.8333, 0.2135], ["Ga", 0.5, 0.0, 0.2135], ["Ga", 0.6667, 0.3333, 0.2135], ["Ga", 0.8333, 0.6667, 0.2135], ["Ga", 0.8333, 0.1667, 0.2135], ["N", 0.1667, 0.6667, 0.2266], ["N", 0.3333, 1.0, 0.2266], ["N", 0.1667, 0.1667, 0.2266], ["N", 0.3333, 0.5, 0.2266], ["N", 0.5, 0.8333, 0.2266], ["N", 0.5, 0.3333, 0.2266], ["N", 0.6667, 0.6667, 0.2266], ["N", 0.8333, 1.0, 0.2266], ["N", 0.6667, 0.1667, 0.2266], ["N", 0.8333, 0.5, 0.2266], ["N", 0.0, 0.8333, 0.2266], ["N", 1.0, 0.3333, 0.2266], ["H", 0.3333, 1.0, 0.2476], ["H", 0.1667, 0.1667, 0.2476], ["H", 0.3333, 0.5, 0.2476], ["H", 0.5, 0.8333, 0.2476], ["H", 0.6667, 0.6667, 0.2476], ["H", 0.6667, 0.1667, 0.2476], ["H", 0.8333, 0.5, 0.2476], ["H", 0.0, 0.8333, 0.2476], ["H", 1.0, 0.3333, 0.2476], ["Ga", 0.1546, 0.6371, 0.9432], ["Ga", 0.8405, 0.7006, 0.6848], ["O", 0.7313, 0.1944, 0.7649], ["O", 0.6603, 0.492, 0.6529], ["O", 0.9176, 0.3871, 0.911], ["O", 0.1136, 0.1394, 0.7101], ["O", 0.5186, 0.9334, 0.7277], ["O", 0.7722, 0.4725, 0.8754], ["O", 0.5626, 0.4455, 0.8481], ["O", 0.1482, 0.9902, 0.9198], ["Ga", 0.3331, 0.558, 0.7328], ["Nb", 0.8207, 0.3258, 0.9447], ["O", 0.0529, 0.3135, 0.666], ["O", 0.9982, 0.4864, 0.9622], ["O", 0.6945, 0.9835, 0.9161], ["O", 0.7067, 0.0314, 0.6591], ["O", 0.3007, 0.6614, 0.7091], ["O", 0.5081, 0.9879, 0.9623], ["O", 0.3955, 0.8587, 0.6706], ["Nb", 0.2902, 0.475, 0.8818], ["O", 0.7294, 0.5557, 0.7089], ["Ga", 0.1345, 0.6525, 0.7674], ["O", 0.9362, 0.0443, 0.8684], ["O", 0.0288, 0.8202, 0.8753], ["O", 0.5035, 0.5642, 0.7318], ["O", 0.0218, 0.5637, 0.857], ["Nb", 0.5619, 0.4384, 0.7252], ["O", 0.3394, 0.49, 0.6656], ["O", 0.5015, 0.5405, 0.9604], ["Nb", 0.7759, 0.365, 0.7786], ["Ga", 0.9465, 0.5458, 0.8912], ["O", 0.2942, 0.9965, 0.7097], ["O", 0.9657, 0.4763, 0.6139], ["O", 0.6989, 0.5662, 0.9164], ["O", 0.0862, 0.3466, 0.875], ["O", 0.9802, 0.1473, 0.9214], ["Ga", 0.6668, 0.6477, 0.6317], ["O", 0.8248, 0.1775, 0.9629], ["O", 0.1735, 0.8469, 0.6126], ["O", 0.9357, 0.6341, 0.6642], ["Nb", 0.1764, 0.1622, 0.9377], ["O", 0.2657, 0.0834, 0.8658], ["O", 0.4795, 0.0042, 0.6145], ["O", 0.6564, 0.3251, 0.612], ["O", 0.5226, 0.1737, 0.6626], ["Nb", 0.9293, 0.1909, 0.885], ["O", 0.3043, 0.6438, 0.9634], ["O", 0.5354, 0.204, 0.8605], ["Ga", 0.4984, 0.1767, 0.6257], ["O", 0.1209, 0.0163, 0.7558], ["O", 0.7483, 0.741, 0.8655], ["O", 0.0049, 0.9957, 0.6159], ["Ga", 0.352, 0.1266, 0.6804], ["O", 0.4242, 0.4979, 0.7946], ["O", 0.2537, 0.5783, 0.7642], ["O", 0.2393, 0.5409, 0.9168], ["O", 0.2768, 0.3159, 0.9158], ["Nb", 0.1872, 0.2035, 0.7473], ["Ga", 0.9287, 0.0005, 0.7056], ["Ga", 0.6895, 0.6656, 0.9454], ["O", 0.3783, 0.9387, 0.9069], ["O", 0.8247, 0.3313, 0.654], ["Ga", 0.1673, 0.01, 0.6292], ["O", 0.1327, 0.2772, 0.7749], ["O", 0.2453, 0.1956, 0.6621], ["O", 0.1448, 0.4776, 0.8173], ["Ga", 0.6882, 0.18, 0.6735], ["O", 0.228, 0.3777, 0.7206], ["O", 0.7557, 0.7717, 0.6607], ["Nb", 0.2061, 0.3186, 0.6811], ["O", 0.408, 0.2255, 0.8094], ["O", 0.8698, 0.8465, 0.92], ["O", 0.0022, 0.022, 0.9631], ["O", 0.8074, 0.6306, 0.6119], ["O", 0.0608, 0.6857, 0.9157], ["O", 0.1667, 0.3858, 0.6144], ["Ga", 0.1218, 0.9014, 0.7289], ["Ga", 0.3207, 0.4934, 0.9459], ["O", 0.1869, 0.3315, 0.9636], ["Nb", 0.6499, 0.565, 0.879], ["Ga", 0.983, 0.3331, 0.6323], ["Ga", 0.4688, 0.3704, 0.7858], ["O", 0.6982, 0.2131, 0.7092], ["O", 0.874, 0.1549, 0.6151], ["Ga", 0.3312, 0.5343, 0.6299], ["O", 0.9561, 0.8452, 0.7091], ["O", 0.3809, 0.2866, 0.7524], ["Ga", 0.7028, 0.0886, 0.7322], ["O", 0.482, 0.5565, 0.8916], ["O", 0.7931, 0.2076, 0.8661], ["Nb", 0.8163, 0.4926, 0.6402], ["O", 0.4922, 0.5434, 0.614], ["O", 0.6965, 0.8308, 0.9609], ["O", 0.8207, 0.023, 0.729], ["O", 0.1455, 0.7951, 0.9619], ["Nb", 0.2215, 0.9177, 0.8822], ["O", 0.3032, 0.342, 0.8582], ["O", 0.3056, 0.1645, 0.9627], ["O", 0.7591, 0.355, 0.8161], ["Nb", 0.819, 0.9808, 0.6408], ["Ga", 0.0136, 0.8137, 0.9387], ["Nb", 0.3579, 0.8486, 0.7077], ["Ga", 0.2446, 0.4522, 0.7916], ["Nb", 0.1756, 0.6402, 0.8354], ["O", 0.9487, 0.5035, 0.7672], ["Ga", 0.7211, 0.3136, 0.8537], ["O", 0.4447, 0.3095, 0.7003], ["O", 0.8546, 0.6931, 0.9626], ["O", 0.1627, 0.7223, 0.8022], ["Nb", 0.5499, 0.0185, 0.9256], ["O", 0.6467, 0.2086, 0.9223], ["O", 0.2651, 0.828, 0.8558], ["Ga", 0.9045, 0.8789, 0.8821], ["O", 0.3124, 0.6143, 0.8582], ["O", 0.2535, 0.97, 0.6561], ["O", 0.3307, 0.6941, 0.6172], ["O", 0.9465, 0.0259, 0.6681], ["Ga", 0.839, 0.982, 0.9395], ["O", 0.333, 0.1615, 0.6121], ["O", 0.6368, 0.4149, 0.765], ["O", 0.6968, 0.8292, 0.6142], ["Ga", 0.3238, 0.8607, 0.6353], ["O", 0.7098, 0.3736, 0.9649], ["O", 0.1748, 0.7732, 0.7379], ["Nb", 0.4084, 0.2546, 0.8469]]}, "structure_after_r2scan": {"lattice_angstrom": [[9.567, 5.524, 0.0], [-9.567, 5.524, 0.0], [0.0, 0.0, 48.666]], "sites_fractional": [["Ga", 0.9969, 0.4972, 0.5765], ["Ga", 0.1653, 0.8322, 0.5755], ["Ga", 0.9991, 0.9981, 0.5774], ["Ga", 0.1645, 0.3363, 0.5771], ["Ga", 0.3304, 0.6698, 0.578], ["Ga", 0.3331, 0.1665, 0.5746], ["Ga", 0.4982, 0.5024, 0.5761], ["Ga", 0.6678, 0.8304, 0.5767], ["Ga", 0.4964, 0.9967, 0.5764], ["Ga", 0.6674, 0.3328, 0.575], ["Ga", 0.8326, 0.6632, 0.5751], ["Ga", 0.8347, 0.1624, 0.5773], ["N", 0.164, 0.6638, 0.5635], ["N", 0.3331, 0.9994, 0.5619], ["N", 0.1647, 0.1685, 0.5641], ["N", 0.3313, 0.5027, 0.5638], ["N", 0.5004, 0.8316, 0.5643], ["N", 0.4997, 0.3362, 0.5631], ["N", 0.6659, 0.6653, 0.5628], ["N", 0.8332, 0.9971, 0.5635], ["N", 0.6672, 0.1622, 0.5639], ["N", 0.8332, 0.4976, 0.5622], ["N", 0.998, 0.8325, 0.5632], ["N", 0.997, 0.3305, 0.5634], ["Ga", 0.1664, 0.666, 0.5234], ["Ga", 0.3335, 0.9998, 0.5226], ["Ga", 0.1659, 0.1671, 0.5236], ["Ga", 0.3328, 0.5006, 0.5236], ["Ga", 0.5, 0.8329, 0.5237], ["Ga", 0.5001, 0.3342, 0.523], ["Ga", 0.6666, 0.6666, 0.523], ["Ga", 0.8335, 0.9998, 0.5235], ["Ga", 0.667, 0.1656, 0.5235], ["Ga", 0.8338, 0.4998, 0.5227], ["Ga", 0.9998, 0.8335, 0.5232], ["Ga", 0.9994, 0.3329, 0.5234], ["N", 0.0, 0.5, 0.51], ["N", 0.1667, 0.8333, 0.51], ["N", 0.0, 0.0, 0.51], ["N", 0.1667, 0.3333, 0.51], ["N", 0.3333, 0.6667, 0.51], ["N", 0.3333, 0.1667, 0.51], ["N", 0.5, 0.5, 0.51], ["N", 0.6667, 0.8333, 0.51], ["N", 0.5, 0.0, 0.51], ["N", 0.6667, 0.3333, 0.51], ["N", 0.8333, 0.6667, 0.51], ["N", 0.8333, 0.1667, 0.51], ["Ga", 0.0, 0.5, 0.4698], ["Ga", 0.1667, 0.8333, 0.4698], ["Ga", 0.0, 0.0, 0.4698], ["Ga", 0.1667, 0.3333, 0.4698], ["Ga", 0.3333, 0.6667, 0.4698], ["Ga", 0.3333, 0.1667, 0.4698], ["Ga", 0.5, 0.5, 0.4698], ["Ga", 0.6667, 0.8333, 0.4698], ["Ga", 0.5, 0.0, 0.4698], ["Ga", 0.6667, 0.3333, 0.4698], ["Ga", 0.8333, 0.6667, 0.4698], ["Ga", 0.8333, 0.1667, 0.4698], ["N", 0.1667, 0.6667, 0.4566], ["N", 0.3333, 1.0, 0.4566], ["N", 0.1667, 0.1667, 0.4566], ["N", 0.3333, 0.5, 0.4566], ["N", 0.5, 0.8333, 0.4566], ["N", 0.5, 0.3333, 0.4566], ["N", 0.6667, 0.6667, 0.4566], ["N", 0.8333, 1.0, 0.4566], ["N", 0.6667, 0.1667, 0.4566], ["N", 0.8333, 0.5, 0.4566], ["N", 0.0, 0.8333, 0.4566], ["N", 1.0, 0.3333, 0.4566], ["Ga", 0.1667, 0.6667, 0.4164], ["Ga", 0.3333, 1.0, 0.4164], ["Ga", 0.1667, 0.1667, 0.4164], ["Ga", 0.3333, 0.5, 0.4164], ["Ga", 0.5, 0.8333, 0.4164], ["Ga", 0.5, 0.3333, 0.4164], ["Ga", 0.6667, 0.6667, 0.4164], ["Ga", 0.8333, 1.0, 0.4164], ["Ga", 0.6667, 0.1667, 0.4164], ["Ga", 0.8333, 0.5, 0.4164], ["Ga", 0.0, 0.8333, 0.4164], ["Ga", 1.0, 0.3333, 0.4164], ["N", 0.0, 0.5, 0.4033], ["N", 0.1667, 0.8333, 0.4033], ["N", 0.0, 0.0, 0.4033], ["N", 0.1667, 0.3333, 0.4033], ["N", 0.3333, 0.6667, 0.4033], ["N", 0.3333, 0.1667, 0.4033], ["N", 0.5, 0.5, 0.4033], ["N", 0.6667, 0.8333, 0.4033], ["N", 0.5, 0.0, 0.4033], ["N", 0.6667, 0.3333, 0.4033], ["N", 0.8333, 0.6667, 0.4033], ["N", 0.8333, 0.1667, 0.4033], ["Ga", 0.0, 0.5, 0.3631], ["Ga", 0.1667, 0.8333, 0.3631], ["Ga", 0.0, 0.0, 0.3631], ["Ga", 0.1667, 0.3333, 0.3631], ["Ga", 0.3333, 0.6667, 0.3631], ["Ga", 0.3333, 0.1667, 0.3631], ["Ga", 0.5, 0.5, 0.3631], ["Ga", 0.6667, 0.8333, 0.3631], ["Ga", 0.5, 0.0, 0.3631], ["Ga", 0.6667, 0.3333, 0.3631], ["Ga", 0.8333, 0.6667, 0.3631], ["Ga", 0.8333, 0.1667, 0.3631], ["N", 0.1667, 0.6667, 0.3499], ["N", 0.3333, 1.0, 0.3499], ["N", 0.1667, 0.1667, 0.3499], ["N", 0.3333, 0.5, 0.3499], ["N", 0.5, 0.8333, 0.3499], ["N", 0.5, 0.3333, 0.3499], ["N", 0.6667, 0.6667, 0.3499], ["N", 0.8333, 1.0, 0.3499], ["N", 0.6667, 0.1667, 0.3499], ["N", 0.8333, 0.5, 0.3499], ["N", 0.0, 0.8333, 0.3499], ["N", 1.0, 0.3333, 0.3499], ["H", 0.3333, 1.0, 0.3289], ["H", 0.1667, 0.1667, 0.3289], ["H", 0.3333, 0.5, 0.3289], ["H", 0.5, 0.8333, 0.3289], ["H", 0.6667, 0.6667, 0.3289], ["H", 0.6667, 0.1667, 0.3289], ["H", 0.8333, 0.5, 0.3289], ["H", 0.0, 0.8333, 0.3289], ["H", 1.0, 0.3333, 0.3289], ["Ga", 0.0012, 0.5014, 0.0015], ["Ga", 0.1664, 0.8326, 0.0003], ["Ga", 0.001, 0.0012, 0.0016], ["Ga", 0.1689, 0.332, 0.9999], ["Ga", 0.332, 0.6674, 0.0007], ["Ga", 0.3318, 0.1664, 0.9993], ["Ga", 0.5014, 0.5046, 0.9987], ["Ga", 0.6692, 0.8331, 0.9985], ["Ga", 0.5021, 0.0001, 0.9996], ["Ga", 0.6688, 0.3392, 0.0015], ["Ga", 0.8383, 0.6693, 0.0009], ["Ga", 0.8333, 0.1698, 0.0006], ["N", 0.1674, 0.6677, 0.0141], ["N", 0.3353, 0.0003, 0.0123], ["N", 0.1672, 0.1668, 0.014], ["N", 0.3349, 0.5013, 0.013], ["N", 0.5025, 0.833, 0.0124], ["N", 0.4988, 0.336, 0.012], ["N", 0.6685, 0.6674, 0.0128], ["N", 0.8323, 0.002, 0.0127], ["N", 0.6658, 0.1688, 0.0132], ["N", 0.8369, 0.5037, 0.0146], ["N", 0.0029, 0.8362, 0.0142], ["N", 0.0025, 0.3336, 0.0131], ["Ga", 0.1668, 0.6669, 0.0537], ["Ga", 0.3336, 0.0001, 0.0528], ["Ga", 0.1669, 0.1669, 0.0535], ["Ga", 0.3337, 0.5, 0.053], ["Ga", 0.5007, 0.8333, 0.0528], ["Ga", 0.4993, 0.334, 0.0528], ["Ga", 0.6666, 0.6667, 0.0529], ["Ga", 0.8328, 1.0, 0.0531], ["Ga", 0.6663, 0.1667, 0.0533], ["Ga", 0.8342, 0.501, 0.054], ["Ga", 0.0005, 0.8336, 0.0537], ["Ga", 0.0008, 0.3333, 0.0533], ["N", 0.0, 0.5, 0.0665], ["N", 0.1667, 0.8333, 0.0665], ["N", 0.0, 0.0, 0.0665], ["N", 0.1667, 0.3333, 0.0665], ["N", 0.3333, 0.6667, 0.0665], ["N", 0.3333, 0.1667, 0.0665], ["N", 0.5, 0.5, 0.0665], ["N", 0.6667, 0.8333, 0.0665], ["N", 0.5, 0.0, 0.0665], ["N", 0.6667, 0.3333, 0.0665], ["N", 0.8333, 0.6667, 0.0665], ["N", 0.8333, 0.1667, 0.0665], ["Ga", 0.0, 0.5, 0.1067], ["Ga", 0.1667, 0.8333, 0.1067], ["Ga", 0.0, 0.0, 0.1067], ["Ga", 0.1667, 0.3333, 0.1067], ["Ga", 0.3333, 0.6667, 0.1067], ["Ga", 0.3333, 0.1667, 0.1067], ["Ga", 0.5, 0.5, 0.1067], ["Ga", 0.6667, 0.8333, 0.1067], ["Ga", 0.5, 0.0, 0.1067], ["Ga", 0.6667, 0.3333, 0.1067], ["Ga", 0.8333, 0.6667, 0.1067], ["Ga", 0.8333, 0.1667, 0.1067], ["N", 0.1667, 0.6667, 0.1199], ["N", 0.3333, 1.0, 0.1199], ["N", 0.1667, 0.1667, 0.1199], ["N", 0.3333, 0.5, 0.1199], ["N", 0.5, 0.8333, 0.1199], ["N", 0.5, 0.3333, 0.1199], ["N", 0.6667, 0.6667, 0.1199], ["N", 0.8333, 1.0, 0.1199], ["N", 0.6667, 0.1667, 0.1199], ["N", 0.8333, 0.5, 0.1199], ["N", 0.0, 0.8333, 0.1199], ["N", 1.0, 0.3333, 0.1199], ["Ga", 0.1667, 0.6667, 0.1601], ["Ga", 0.3333, 1.0, 0.1601], ["Ga", 0.1667, 0.1667, 0.1601], ["Ga", 0.3333, 0.5, 0.1601], ["Ga", 0.5, 0.8333, 0.1601], ["Ga", 0.5, 0.3333, 0.1601], ["Ga", 0.6667, 0.6667, 0.1601], ["Ga", 0.8333, 1.0, 0.1601], ["Ga", 0.6667, 0.1667, 0.1601], ["Ga", 0.8333, 0.5, 0.1601], ["Ga", 0.0, 0.8333, 0.1601], ["Ga", 1.0, 0.3333, 0.1601], ["N", 0.0, 0.5, 0.1733], ["N", 0.1667, 0.8333, 0.1733], ["N", 0.0, 0.0, 0.1733], ["N", 0.1667, 0.3333, 0.1733], ["N", 0.3333, 0.6667, 0.1733], ["N", 0.3333, 0.1667, 0.1733], ["N", 0.5, 0.5, 0.1733], ["N", 0.6667, 0.8333, 0.1733], ["N", 0.5, 0.0, 0.1733], ["N", 0.6667, 0.3333, 0.1733], ["N", 0.8333, 0.6667, 0.1733], ["N", 0.8333, 0.1667, 0.1733], ["Ga", 0.0, 0.5, 0.2135], ["Ga", 0.1667, 0.8333, 0.2135], ["Ga", 0.0, 0.0, 0.2135], ["Ga", 0.1667, 0.3333, 0.2135], ["Ga", 0.3333, 0.6667, 0.2135], ["Ga", 0.3333, 0.1667, 0.2135], ["Ga", 0.5, 0.5, 0.2135], ["Ga", 0.6667, 0.8333, 0.2135], ["Ga", 0.5, 0.0, 0.2135], ["Ga", 0.6667, 0.3333, 0.2135], ["Ga", 0.8333, 0.6667, 0.2135], ["Ga", 0.8333, 0.1667, 0.2135], ["N", 0.1667, 0.6667, 0.2266], ["N", 0.3333, 1.0, 0.2266], ["N", 0.1667, 0.1667, 0.2266], ["N", 0.3333, 0.5, 0.2266], ["N", 0.5, 0.8333, 0.2266], ["N", 0.5, 0.3333, 0.2266], ["N", 0.6667, 0.6667, 0.2266], ["N", 0.8333, 1.0, 0.2266], ["N", 0.6667, 0.1667, 0.2266], ["N", 0.8333, 0.5, 0.2266], ["N", 0.0, 0.8333, 0.2266], ["N", 1.0, 0.3333, 0.2266], ["H", 0.3333, 1.0, 0.2476], ["H", 0.1667, 0.1667, 0.2476], ["H", 0.3333, 0.5, 0.2476], ["H", 0.5, 0.8333, 0.2476], ["H", 0.6667, 0.6667, 0.2476], ["H", 0.6667, 0.1667, 0.2476], ["H", 0.8333, 0.5, 0.2476], ["H", 0.0, 0.8333, 0.2476], ["H", 1.0, 0.3333, 0.2476], ["Ga", 0.1506, 0.6467, 0.9454], ["Ga", 0.8319, 0.6827, 0.6852], ["O", 0.736, 0.1756, 0.7659], ["O", 0.6558, 0.4807, 0.6522], ["O", 0.9161, 0.4031, 0.9117], ["O", 0.112, 0.1211, 0.7094], ["O", 0.5228, 0.934, 0.7256], ["O", 0.7764, 0.4645, 0.8745], ["O", 0.5549, 0.4166, 0.8483], ["O", 0.1408, 0.9788, 0.9198], ["Ga", 0.3433, 0.5364, 0.7345], ["Nb", 0.8209, 0.3354, 0.9442], ["O", 0.051, 0.2975, 0.6662], ["O", 0.9962, 0.4931, 0.9631], ["O", 0.7138, 0.0017, 0.9143], ["O", 0.717, 0.03, 0.6606], ["O", 0.3308, 0.652, 0.711], ["O", 0.5146, 0.9869, 0.9619], ["O", 0.3793, 0.8313, 0.6701], ["Nb", 0.2883, 0.447, 0.8801], ["O", 0.7269, 0.5328, 0.7085], ["Ga", 0.1387, 0.6292, 0.767], ["O", 0.9323, 0.0202, 0.8697], ["O", 0.0087, 0.775, 0.8784], ["O", 0.5095, 0.5356, 0.7347], ["O", 0.015, 0.537, 0.8546], ["Nb", 0.565, 0.4105, 0.7262], ["O", 0.3355, 0.477, 0.6653], ["O", 0.506, 0.5441, 0.9603], ["Nb", 0.7801, 0.346, 0.7796], ["Ga", 0.9589, 0.5639, 0.8886], ["O", 0.2888, 0.9747, 0.7093], ["O", 0.963, 0.4686, 0.6139], ["O", 0.7016, 0.5602, 0.9154], ["O", 0.0809, 0.3197, 0.8771], ["O", 0.9888, 0.1417, 0.9234], ["Ga", 0.6633, 0.6396, 0.6321], ["O", 0.8294, 0.1863, 0.9622], ["O", 0.1708, 0.8428, 0.6125], ["O", 0.9327, 0.6239, 0.6641], ["Nb", 0.1822, 0.1588, 0.9363], ["O", 0.2612, 0.0462, 0.8667], ["O", 0.4764, 0.9945, 0.6145], ["O", 0.6557, 0.3146, 0.6123], ["O", 0.5247, 0.1601, 0.6635], ["Nb", 0.9209, 0.164, 0.886], ["O", 0.2998, 0.6437, 0.963], ["O", 0.5397, 0.1867, 0.8628], ["Ga", 0.4988, 0.1668, 0.6267], ["O", 0.1164, 0.9907, 0.7548], ["O", 0.7418, 0.7225, 0.8637], ["O", 0.0071, 0.9951, 0.6158], ["Ga", 0.351, 0.1108, 0.6812], ["O", 0.4157, 0.4611, 0.7952], ["O", 0.2529, 0.5494, 0.7647], ["O", 0.2575, 0.5188, 0.9147], ["O", 0.2817, 0.2851, 0.9113], ["Nb", 0.187, 0.1788, 0.7466], ["Ga", 0.928, 0.9816, 0.7053], ["Ga", 0.6924, 0.6654, 0.9433], ["O", 0.3859, 0.9331, 0.9073], ["O", 0.8277, 0.3263, 0.6547], ["Ga", 0.1696, 0.0115, 0.6302], ["O", 0.1282, 0.2476, 0.7742], ["O", 0.2437, 0.1818, 0.6618], ["O", 0.1316, 0.4439, 0.8164], ["Ga", 0.6937, 0.1763, 0.6749], ["O", 0.2331, 0.3595, 0.7207], ["O", 0.7486, 0.7578, 0.6617], ["Nb", 0.2063, 0.3054, 0.6813], ["O", 0.4097, 0.1932, 0.8104], ["O", 0.8572, 0.8379, 0.9206], ["O", 0.0008, 0.9964, 0.9635], ["O", 0.8033, 0.6236, 0.6119], ["O", 0.1074, 0.6867, 0.912], ["O", 0.1645, 0.3797, 0.6145], ["Ga", 0.1182, 0.8749, 0.7283], ["Ga", 0.3281, 0.5002, 0.9465], ["O", 0.1973, 0.33, 0.9625], ["Nb", 0.6478, 0.5453, 0.8775], ["Ga", 0.9823, 0.3259, 0.6329], ["Ga", 0.465, 0.3365, 0.7864], ["O", 0.7074, 0.2149, 0.7106], ["O", 0.8729, 0.1495, 0.6152], ["Ga", 0.3287, 0.5269, 0.6302], ["O", 0.9515, 0.8243, 0.7093], ["O", 0.3801, 0.2556, 0.7527], ["Ga", 0.7071, 0.081, 0.7322], ["O", 0.4798, 0.5331, 0.89], ["O", 0.7961, 0.1945, 0.8666], ["Nb", 0.814, 0.4837, 0.6401], ["O", 0.4902, 0.5393, 0.6139], ["O", 0.6938, 0.8328, 0.9604], ["O", 0.8197, 0.0094, 0.7276], ["O", 0.1372, 0.7974, 0.963], ["Nb", 0.2143, 0.8819, 0.8849], ["O", 0.296, 0.3093, 0.8564], ["O", 0.3079, 0.1576, 0.9623], ["O", 0.7597, 0.3356, 0.8168], ["Nb", 0.8218, 0.9745, 0.6409], ["Ga", 0.009, 0.8412, 0.9448], ["Nb", 0.3585, 0.8293, 0.7079], ["Ga", 0.2375, 0.4191, 0.792], ["Nb", 0.173, 0.6109, 0.8343], ["O", 0.9513, 0.4854, 0.7677], ["Ga", 0.7247, 0.3023, 0.8547], ["O", 0.442, 0.2894, 0.7006], ["O", 0.8492, 0.6906, 0.9633], ["O", 0.1756, 0.7036, 0.8015], ["Nb", 0.5578, 0.0224, 0.9253], ["O", 0.6432, 0.2107, 0.9225], ["O", 0.2509, 0.7928, 0.858], ["Ga", 0.8955, 0.8509, 0.8825], ["O", 0.3103, 0.5857, 0.8556], ["O", 0.2564, 0.9629, 0.6556], ["O", 0.326, 0.685, 0.6169], ["O", 0.9479, 0.0053, 0.6676], ["Ga", 0.8374, 0.9809, 0.9396], ["O", 0.3361, 0.1573, 0.6124], ["O", 0.6362, 0.3879, 0.7658], ["O", 0.6985, 0.8245, 0.6145], ["Ga", 0.3181, 0.85, 0.6351], ["O", 0.7068, 0.379, 0.9649], ["O", 0.1766, 0.7482, 0.7368], ["Nb", 0.4029, 0.2203, 0.8479]]}, "definitions": "The barrier for holes is the channel's valence edge less the insulator's, and that for electrons is the insulator's conduction edge less the channel's. By our own rule, the glass's valence edge passes over one filled level for every 20 anions, which in oxides usually puts it 0.2 to 0.7 eV under the highest, and with nitrogen can put it further. Its conduction edge passes over up to as many empty levels that are spread over fewer than ten atoms.", "run_times": ["r²SCAN and HSE06 on the channel's crystal (4 atoms): 11 s on 16 vCPUs (Intel Xeon).", "melt, quench and vibrations of the glass with PET-MAD, 6 runs (110 atoms): 2,118 to 2,703 s each on 4 vCPUs (AMD EPYC).", "r²SCAN relaxation of the glass in the DFT code, 6 runs (110 atoms): 186 to 774 s each on 16 vCPUs (AMD EPYC, Intel Xeon).", "levels of the glass in the DFT code, once with HSE06 and twice with dielectric-dependent PBE0, 6 runs (110 atoms): 382 to 676 s each on 16 vCPUs (AMD EPYC, Intel Xeon).", "melt and quench of the insulator on the channel with PET-MAD, 10 runs (293 atoms): 808 to 1,729 s each on 16 vCPUs (AMD EPYC, Intel Xeon).", "r²SCAN relaxation of the stack in the DFT code, 10 runs (383 atoms): 372 to 898 s each on 16 vCPUs (AMD EPYC, Intel Xeon)."]}